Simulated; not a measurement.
{"formula": "Mg3TeSe2", "space_group": "Cc", "property": "point defect", "of": {"defect": "interstitial Te"}, "method": {"name": "r²SCAN+rVV10 supercell at one k-point, searched from several starting structures in PBEsol, corrected for its size, and set against HSE06's band edges", "program": "VASP 6.6.1, with our DFT code for the band edges and the permittivity, and pydefect 0.10.1 for the correction", "known_error": "This sort of defect wasn't checked systematically, but donors' levels deeper than 0.1 eV were 0.4 eV from measured ones on average, and anion vacancies' 0.6 eV; formation energies were 0.5 eV off for Schottky and Frenkel pairs, nearly all in halides, and a like calculation of neutral oxygen vacancies was 0.8 eV off."}, "notes": ["Charges from +4 to −2 were calculated, in a supercell of 48 atoms whose images lie 11.4 Å apart. There, at one mean-value k-point, away from Γ, VASP relaxed 32 defect structures with PBEsol, and then, with r²SCAN+rVV10, the best at each charge that the defect held. A relaxation stops, often at its first step in the second functional, once it is predicted to gain under 4 meV more in the first or 8 meV in the second, and that gain is counted. One that runs out of steps may have up to 50 meV left. The size correction (after Kumagai and Oba) uses a static permittivity of 6.9 to 7.0 by axis.", "The remaining notes are on the crystal's structure and ground state.", "The gap in r²SCAN+rVV10 is typically 20 to 30% too narrow, by our tests.", "With spin–orbit coupling a gap in r²SCAN+rVV10 is usually too narrow, so it needn't be nearer the real one than the gap without."], "caution": "Some of these results are doubtful; see the notes after them.", "structure": {"cell": {"a": 7.461, "b": 12.939, "c": 7.452, "beta": 109.3}, "sites": [["Mg", "4a", 0, 0.0824, 0], ["Mg", "4a", 0.0262, 0.239, 0.5018], ["Mg", "4a", 0.031, 0.4057, 0.0222], ["Te", "4a", 0.3934, 0.086, 0.1308], ["Se", "4a", 0.3928, 0.2544, 0.6339], ["Se", "4a", 0.3947, 0.4175, 0.1332]], "relaxed_in": "r²SCAN+rVV10", "starting_structure": "a calculated one from the Alexandria database"}, "values": {"host_band_gap_eV": 3.24, "stable_charges": [2, 0, -2], "transition_levels": [{"charges": "+2/0", "above_valence_band_eV": 1.02, "below_conduction_band_eV": 2.23}, {"charges": "0/-2", "above_valence_band_eV": 2.89, "below_conduction_band_eV": 0.36}], "formation_energy_with_fermi_level_at_valence_band_top_eV": {"+3": 0.68, "+2": 0.25, "+1": 1.39, "0": 2.28, "-1": 5.33, "-2": 8.06}, "formation_energy_with_fermi_level_in_mid_gap_eV": 2.28, "growth_for_these_energies": {"favours_the_defect": "most", "chemical_potentials_from_elements_at_0_K_eV": {"Te": -0.09}, "in_equilibrium_with": ["the phases into which the crystal would decompose, in its place", "solid MgTe from the Materials Project", "solid MgTe₂ from the Materials Project"]}, "opposite_growth": {"chemical_potentials_from_elements_at_0_K_eV": {"Te": -2.06}, "in_equilibrium_with": ["the phases into which the crystal would decompose, in its place", "elemental Mg", "solid MgTe from the Materials Project"], "adds_to_formation_energy_eV": 1.97}, "capture_of_a_carrier": {"charge_before": 2, "captures": "electron", "zero_phonon_line_eV": 2.11, "relaxation_energy_eV": 0.82, "mean_phonon_energy_meV": 19, "huang_rhys_factor": 42.7, "classical_barrier_to_nonradiative_capture_eV": 0.51, "emission_peak_if_radiative_eV": 1.29, "emission_width_at_300_K_eV": 0.49}}, "ground_state": {"method": "r²SCAN+rVV10", "program": "our DFT code", "energy_above_hull_meV_per_atom": 27, "magnetic_order": "none"}, "notes_on_the_results": {"notes": ["Aligned by the mean electrostatic potential, HSE06's valence-band top lies 0.30 eV below r²SCAN+rVV10's, and its conduction-band bottom 0.01 eV above r²SCAN+rVV10's, whose gap is 2.93 eV with the supercell's settings. These values leave out spin–orbit coupling, which narrows the ground state's gap by 0.13 eV. Unless it is said below, a deep level stays put while those edges move, so its depth changes by that edge's shift.", "The level (+2/0) takes more than one electron at once (negative U), and there the charge +1 lies 0.12 eV higher. The level (0/−2) takes more than one electron at once (negative U), and there the charge −1 lies 0.15 eV higher.", "At a charge of −2, it has 4 Mg at 2.65 to 2.94 Å, and one Te atom has moved 1.8 Å away from it. At a charge of 0, it has 4 Mg at 2.66 to 3.22 Å, 1 Te at 2.73 Å and 1 Se at 3.15 Å, and one Te atom has moved 1.1 Å away from it. At a charge of +2, it has 2 Te at 2.79 Å, 2 Mg at 3.08 to 3.23 Å and 1 Se at 3.16 Å, and one Mg atom has moved 2.3 Å away from it.", "These energies put the crystal 27 meV per atom above its competing phases of other formulas, which is within the functional's error, so it is taken as level with them, which narrows the chemical potentials' range or fixes them. From its element at 0 K, whatever else that would form, it costs 0.09 eV less.", "At a charge of +2 the defect can capture an electron from the conduction-band bottom, which frees 2.11 eV. The atoms then move, by 8.9 amu^½ Å in mass-weighted distance, and give 0.82 eV to phonons, so the emission peaks at 1.29 eV. Of that relaxation, 0.13 eV is the correction for the cell's size, mostly for the ions' polarisation beyond it. The motion and its forces are only those within the cell. By the forces that set off that motion, the phonons' mean energy is 19 meV, and so the Huang–Rhys factor is 43. That makes the band 0.29 eV wide at half its height in the cold, and 0.49 eV at 300 K. The two states' parabolas cross 0.51 eV up, which is the classical barrier to capture without light. Any error in HSE06's gap passes into these energies. This capture is at the level (+2/+1), 1.14 eV above the valence-band top and 2.11 eV below the conduction-band bottom. That isn't among the levels above, since the state at a charge of +1 misses being stable by 0.12 eV where it comes nearest. In that state, with one unpaired electron and 85% of the atoms' spin on two Te, it has 2 Te at 2.76 to 3.27 Å, 2 Mg at 2.90 to 3.09 Å and 1 Se at 3.08 Å, and one Mg atom has moved 2.2 Å away from it. Stiff modes rule the phonons' mean energy, so the Huang–Rhys factor is a lower bound. In our tests in GaN, this method's emission peaks were 0.15 to 0.9 eV too low.", "With the Fermi level at the valence-band top, the formation energy is 1.92 eV at a charge of +4. By these runs that charge is never stable, and in a larger cell the defect may not keep it.", "The size correction reaches 2.7 eV, so the energy at a charge of +3 is less sure. Each charge's spin was chosen at a k-point that splits degenerate levels, and in PBEsol unless another came close there, so a higher one may be the true one. Only its likeliest places were calculated, so a lower one may have been missed. At a charge of +2 it has pushed one Mg so far that it may have taken that atom's site, and left that atom as the interstitial. The two may then cost less apart. Only the nearest neighbours are listed, so longer bonds may be left out. HSE06 often makes so wide a gap too narrow, by a few tenths of an eV or, in the widest, by over 2 eV, so levels may lie further from one edge or both than is given, and one just inside the true gap may be missed. The edges' error also passes into the formation energies of charged states, and of those with a shallow or localised carrier."]}, "run_times": {"this_property": ["Our DFT code, r²SCAN single point, 2 runs (12 atoms): 14 s (3×3×3 k-mesh) and 37 s (5×5×5 k-mesh) on 4 vCPUs (AMD EPYC).", "Our DFT code, r²SCAN single point with band energies (12 atoms, 3×3×3 k-mesh, bands at 77 k-points): 17 s on 16 vCPUs (AMD EPYC).", "Our DFT code, r²SCAN single point with band energies, 2 runs (12 atoms): 19 s (3×3×3 k-mesh, bands at 10 k-points) and 27 s (4×4×4 k-mesh, bands at 4 k-points) on 4 vCPUs (AMD EPYC).", "Our DFT code, HSE06 single point with band energies (12 atoms, 3×3×3 k-mesh, bands at 2 k-points): 2.1 min on 16 vCPUs (AMD EPYC).", "Our DFT code, r²SCAN DFPT Γ-point phonons, permittivity and Born charges with their ground state (12 atoms, 3×3×3 k-mesh, further k-points of its own for the field's response): 74 s on 16 vCPUs (AMD EPYC).", "pydefect, finite-size charge corrections, 32 runs: 2 to 3 s each on 4 vCPUs (AMD EPYC), summing to 89 s.", "Its runs, timed or not, include those on the perfect crystal, and any on an element, but not those behind its hull of competing phases."]}}